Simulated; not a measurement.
{"formula": "La3CuAl3", "space_group": "C2/m", "property": "electric field gradients and quadrupole couplings", "method": {"name": "r²SCAN", "program": "dft", "known_error": "In our tests on 74 crystals, 83 quadrupole couplings of various elements lay typically 10% from the measured ones, and within 25% four times in five, though small ones can be far off."}, "notes": ["The gradients are for atoms at rest. Vzz is the tensor's principal value of largest size. A coupling is the size of eQVzz/h, for the isotope's tabulated quadrupole moment Q (Stone, IAEA, INDC(NDS)-0833, 2021). A site's number counts its element's sites in the structure's order."], "values": {"sites": {"La1": {"Vzz_1e21_V_per_m2": -18.2, "asymmetry": 0.4, "isotope": "139La", "quadrupole_coupling_size_MHz": 90.7, "highest_NQR_line_MHz": 19.1}, "La2": {"Vzz_1e21_V_per_m2": -17.4, "asymmetry": 0.73, "isotope": "139La", "quadrupole_coupling_size_MHz": 86.9, "highest_NQR_line_MHz": 17.6}, "La3": {"Vzz_1e21_V_per_m2": -14.1, "asymmetry": 0.78, "isotope": "139La", "quadrupole_coupling_size_MHz": 70.4, "highest_NQR_line_MHz": 14.1}, "Cu": {"Vzz_1e21_V_per_m2": 1.27, "asymmetry": 0.61, "Vzz_axis": "towards a neighbouring Al", "isotope": "63Cu", "quadrupole_coupling_size_MHz": 6.74, "highest_NQR_line_MHz": 3.57}, "Al1": {"Vzz_1e21_V_per_m2": 0.65, "asymmetry": 0.17, "isotope": "27Al", "quadrupole_coupling_size_MHz": 2.32, "highest_NQR_line_MHz": 0.692}, "Al2": {"Vzz_1e21_V_per_m2": 1.07, "asymmetry": 0.55, "isotope": "27Al", "quadrupole_coupling_size_MHz": 3.78, "highest_NQR_line_MHz": 1.08}, "Al3": {"Vzz_1e21_V_per_m2": 1.33, "asymmetry": 0.36, "isotope": "27Al", "quadrupole_coupling_size_MHz": 4.71, "highest_NQR_line_MHz": 1.38}}}, "structure": {"cell": {"a": 10.819, "b": 4.751, "c": 13.74, "beta": 101}, "sites": [["La", "4i", 0.0112, 0, 0.2542], ["La", "4i", 0.1777, 0, 0.5551], ["La", "4i", 0.3612, 0, 0.8682], ["Cu", "4i", 0.3326, 0, 0.0947], ["Al", "4i", 0.1146, 0, 0.9726], ["Al", "4i", 0.3111, 0, 0.2742], ["Al", "4i", 0.4832, 0, 0.5921]], "relaxed_in": "r²SCAN", "starting_structure": "a calculated one from the Alexandria database"}, "ground_state": {"method": "r²SCAN", "program": "dft", "energy_above_hull_meV_per_atom": 57, "magnetic_order": "none"}, "notes_on_the_results": {"notes": ["By Löwdin's projections, Cu's d orbitals hold 9.69 electrons, and dxy + dx²−y² − (dxz + dyz)/2 − dz² is +0.01, with z along the axis of Vzz. These counts move charge from anions to cations, so they compare only between sites with like neighbours, and to about 0.03 electron. A positive imbalance makes Vzz more positive, but uneven p orbitals, which aren't counted, often outweigh it.", "At La1, La2, La3, Al1, Al2 and Al3, a coarser mesh of k-points may change the gradient by up to a quarter, or by 0.04 × 10²¹ V/m² where it is small."]}, "run_times": {"this_property": ["r²SCAN single point with electric field gradients, 2 runs (14 atoms): 16 s (288 k-points) and 26 s (540 k-points) on 16 vCPUs (AMD EPYC).", "r²SCAN single point (14 atoms, 288 k-points): 25 s on 16 vCPUs (AMD EPYC).", "Together these used 18 vCPU-minutes."]}}